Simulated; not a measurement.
{"formula": "Ag2CoCr2S6", "space_group": "C2/m", "property": "magnetic moments under pressure", "method": {"name": "r²SCAN, from cells of slightly less and more volume with the shape and atoms relaxed, at 0 K", "program": "dft", "known_error": "In our tests of r²SCAN on three strongly magnetic metals, the net moment's fall with pressure was within 12% of the measured one in two of them, but three times too small in YFe₂, and in 29 crystals whose d ln m/d ln V was 1 or more, another meta-GGA found no magnetic order in half, and typically differed by a factor of two in the rest."}, "notes": ["The remaining notes are on the crystal's structure and ground state.", "r²SCAN can give a metal moments that are too large, or that the real one lacks, and can choose the wrong order."], "caution": "The crystal's structure or ground state is in some doubt; see the notes after the results.", "structure": {"cell": {"a": 5.973, "b": 9.988, "c": 7.274, "beta": 100.34}, "sites": [["Ag", "4g", 0, 0.1558, 0], ["Co", "2c", 0, 0, 0.5], ["Cr", "4h", 0, 0.3483, 0.5], ["S", "4i", 0.3507, 0, 0.6891], ["S", "8j", 0.1223, 0.163, 0.3278]], "relaxed_in": "r²SCAN", "starting_structure": "a calculated one from the Alexandria database"}, "values": {"log_moment_slope_with_log_volume": 0.42, "hydrostatic_bulk_modulus_GPa": 55.1}, "ground_state": {"method": "r²SCAN", "program": "dft", "energy_above_hull_meV_per_atom": 68, "magnetic_order": "ferromagnetic", "kind_of_order_is_decided_in_this_method": false}, "notes_on_the_results": {"notes": ["With 2% less and more volume (steps of 0.02 in ln V), and the shape and atoms relaxed, in the same magnetic order, the pressure changes by +1.05 and −1.15 GPa, which is a bulk modulus of 55.1 GPa. Each 1% of volume changes a by 0.30%, b by 0.34% and c by 0.66%, and the angles too.", "The integral of the spin density's size, which is 0.62 μB per atom, changes by −0.77% when squeezed and by +0.90% when stretched, so d ln m/d ln V is 0.42. The net moment doesn't change.", "The remaining notes are on the crystal's structure and ground state.", "The magnetic order is undecided, since the lowest states are too close to rank with confidence.", "The ground state's bands, in r²SCAN, touch or overlap only slightly, and that functional can close a real gap."]}, "run_times": {"this_property": ["r²SCAN relaxation in a fixed cell, 9 runs (11 atoms, 432 k-points, spin-polarised): from 48 s (4 steps) to 66 s (5 steps) on 16 vCPUs (AMD EPYC), summing to 8.5 min."]}}